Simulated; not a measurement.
{"property": "core-level binding energies and their shifts (XPS)", "surface": "hydroxylated monoclinic ZrO₂(001), with 7.5 bridging OH per nm²", "species": "What this step leaves on the surface.", "step": "Co-reactant's ligand exchange, on hydroxylated monoclinic ZrO₂(001), with 7.5 bridging OH per nm²: first Hf(NMe₂)₄ binds at O–H and loses NMe₂ as HNMe₂; and in this step H₂O replaces the grafted group's NMe₂ with OH, releasing HNMe₂", "equation": "O–Hf(NMe₂)₃* + H₂O → O–Hf(NMe₂)₂(OH)* + HNMe₂", "notation": "A star marks what is bound to the surface. The atoms before a grafted atom count the surface's hydrogens that its ligands have taken, and it may be bonded to more. NMe₂ is dimethylamido.", "molecules": ["Hf(NMe₂)₄, tetrakis(dimethylamido)hafnium (TDMAH)", "H₂O, water", "HNMe₂, dimethylamine"], "structure_from": "r²SCAN+rVV10 in our DFT code relaxed it, after a search with a learned potential. In that functional the step's energy is -0.96 eV, where a negative one is downhill. That doesn't show that the step occurs, and the product may have lower forms.", "series": ["Core levels after a step on several surfaces: first Hf(NMe₂)₄ binds at X–H and loses NMe₂ as HNMe₂; and in this step H₂O replaces the grafted group's NMe₂ with OH, releasing HNMe₂, changing the surface", "Core levels after a step on hydroxylated monoclinic ZrO₂(001), with 7.5 bridging OH per nm²: first M(NMe₂)₄ binds at O–H and loses NMe₂ as HNMe₂; and in this step H₂O replaces the grafted group's NMe₂ with OH, releasing HNMe₂, changing the central atom M", "Core levels after a step on hydroxylated monoclinic ZrO₂(001), with 7.5 bridging OH per nm²: first HfL₄ binds at O–H and loses L as HL; and in this step H₂O replaces the grafted group's L with OH, releasing HL, changing the ligand L", "Core levels after a step on hydroxylated monoclinic ZrO₂(001), with 7.5 bridging OH per nm²: first a precursor of Hf binds at O–H and loses NMe₂ as HNMe₂; and in this step H₂O replaces the grafted group's NMe₂ with OH, releasing HNMe₂, changing the rest of the precursor"], "slab": "The slab was cut from the bulk crystal, with 4 trilayers, of which the lowest is held. Water was split on it, at places that were sought with the learned potential PET-MAD and ranked in r²SCAN+rVV10. Its back has the same ending, which is held too. Here its cell has 73 O, 32 Zr, 28 H, Hf, 4 C and 2 N in all, on 1.07 nm², which makes 0.93 of the added species per nm².", "definition": "A binding energy is the energy that takes one electron out of that atom's core shell, with the other electrons relaxed and the nuclei held, as in the main line of an X-ray photoelectron spectrum (XPS). It counts from the clean face's vacuum level, with the substrate's own lines held where they are on the clean face, as spectra are aligned in practice. A measured spectrum counts from the sample's Fermi level, and so lies several eV lower, so it's the distances between the lines here, the substrate's included, that compare with one. A shift is this line less the other, so that a positive one is a higher binding energy. Its initial-state part is the change in the depth of the shell's Kohn–Sham level without a hole, and its final-state part is the rest, which is negative where the hole is better screened. Satellites, multiplets and vibrations are left out.", "method": "Plane-wave PAW DFT in VASP 6.6.1, in r²SCAN, HSE06 and PBEsol, all on that one structure, with a cutoff of 450 eV, real-space projectors, Gaussian smearing of 0.05 eV, the Γ point, and the Coulomb kernel cut off across the vacuum. The PAW files are O, Zr_sv, H, Hf_sv_GW, C and N_GW. Each energy is the difference of two self-consistent total energies, with and without the hole (ΔSCF). The hole is spherical and has no spin, and the rest of the core is frozen. The runs have no spin. The electron leaves the slab. Our own classical correction turns the thin slab, with a hole in every cell, into a thick solid with one hole. It treats the hole as a charge in a layered dielectric (after Komsa and Pasquarello, Phys. Rev. Lett. 110, 095505, 2013), whose permittivity is the slab's own answer to a field in r²SCAN. With a hole the bands' fillings are held, with few or no empty bands, so VASP's warnings of too few bands and of their order are expected. The energy is minimised until a step gains under 3 meV, or for at most 16 steps (twice, if those still gain over 30), in PBEsol from the ground state's orbitals, and then in each other functional from the last one's. That aims at the state which grows out of the ground state, though where the hole pulls an empty level down, electrons can drift into it. Charges are Bader's, from critic2, and count the hole's own. They're only a rough guide to a shift, since a hole makes its atom's basin swell, and the border between two atoms of one element moves easily. So a species' gain of Bader electrons overstates what the hole draws from the slab, most of all where its atom is bonded to the surface. A bond here is a distance within about 0.4 Å of the sum of two covalent radii.", "scale": "The calculation gives only differences, so each functional is made to match one measured line of each element, which no shift depends on: Hf 4f7/2 at 14.2 eV from the Fermi level in hafnium (as given by the X-Ray Data Booklet), with HSE06 made to match r²SCAN on HfCl4 gas instead; O 1s at 539.9 eV in H2O gas (as given by Ozaki et al., 2016); N 1s at 405.52 eV in NH3 gas (as given by Jana and Herbert, 2023); C 1s at 290.84 eV in CH4 gas (as given by Wang and Chong, 2025); Zr 3d5/2 at 178.8 eV from the Fermi level in zirconium (as given by the X-Ray Data Booklet), with HSE06 made to match r²SCAN on ZrCl4 gas instead. ", "known_errors": "Our lab check was on OH, water and small molecules on oxides, half of them on TiO₂. r²SCAN missed 14 measured shifts between two lines of one element in one sample by 0.30 eV on average, or 11% of their mean size (HSE06 by 0.31 eV and PBEsol by 0.29 eV), and by 1.1 at most, and had the right sign in 14 of the 14 of 0.2 eV or more. It missed 4 distances between lines of unlike elements by 0.34 eV on average, or 0.16% (HSE06 by 0.26 eV and PBEsol by 0.53 eV), and by 0.5 at most. That met our own marks. It had no case like this one, with such a species on this sort of substrate, so these values' errors may be larger. A transition metal's own line in a compound is less sure: r²SCAN missed 6 measured shifts of Ti, Cr, Fe and Co between gases by 0.45 eV on average, or 18% (HSE06 by 0.30 eV). The scale of Hf and Zr is set in a metallic crystal, and carries over to other materials less well. On such scales r²SCAN's binding energies of gases were off from measurements by -0.1 to +0.1 eV for Sn, -1.2 to -0.3 eV for Ti, -1.1 to -0.3 eV for Cr, +0.3 to +0.4 eV for Fe and +0.2 to +0.9 eV for Co (at most 0.3%), and no other element was tested. A distance between such a line and another element's has that error too, and shifts between like compounds should be surer. On the molecules by which we chose the PAW files, r²SCAN's shifts differed on average from those of all-electron PySCF, whose whole core relaxes, by 0.04 eV for Hf (2%; 3 molecules; 0.25 eV in the final-state part alone), 0.03 eV for O (2%; 8 molecules; 0.05 eV in the final-state part alone), 0.04 eV for N (1%; 8 molecules; 0.02 eV in the final-state part alone), 0.05 eV for C (1%; 10 molecules; 0.03 eV in the final-state part alone) and 0.05 eV for Zr (2%; 4 molecules; 0.05 eV in the final-state part alone). In tests on a few insulators and semiconductors, a line moved by 0.03 eV on average and 0.16 at most with the holes twice as far apart, at the same coverage (21 holes, in PBEsol); by 0.03 eV on average and 0.10 at most with a thicker slab (9 holes, in PBEsol); by 0.01 eV on average and 0.08 at most with a finer k-mesh (15 holes, in PBEsol); by 0.03 eV on average and 0.13 at most with a cutoff of 600 eV and exact projectors (9 holes, in r²SCAN). Between our thin slabs of one compound, the distance of the substrate's own lines from each other varies by up to about 0.4 eV (0.7 in SrTiO₃). No shift of a surface species from a free molecule was checked against measurements, and such a one also has the error of the face's vacuum level. The lines are for this coverage, and include the field of the species in the other cells. In three PBEsol tests outside metals, a quarter of the coverage moved a line by 0.14 to 0.37 eV, or 14 to 27% of the species' change to the vacuum level. A line also depends on its structure: bonds 0.02 Å shorter moved one molecule's Hf 4f by 0.22 eV.", "substrate": {"about": "Its own lines are of a hole on one atom near the clean slab's middle, which is only 5 Å under its outermost atoms, moved by their initial-state shifts to the mean of that element's atoms there.", "binding_energy_eV": {"Zr 3d5/2": {"r²SCAN": 186.62, "HSE06": 186.68, "PBEsol": 186.25}, "O 1s": {"r²SCAN": 535.02, "HSE06": 535.05, "PBEsol": 535.13}}, "standard_deviation_of_those_atoms'_levels_in_r²SCAN_eV": {"Zr": 0.03, "O": 0.14}, "electronic_permittivity_in_the_slab's_middle_in_r²SCAN": 4.6, "change_of_the_vacuum_level_from_the_clean_face's_in_r²SCAN_eV": -0.31}, "lines": [{"line": "Hf 4f7/2", "atom": "Hf1", "which_is": "Hf in C4H13HfN2O, bonded to 2 N and O, and to 3 O of the surface", "atoms_like_it_with_itself": 1, "bond_lengths_ang": {"N": [2.06, 2.07], "O": [2.08], "surface O": [2.17, 2.18, 2.21]}, "height_over_the_clean_face's_outermost_heavy_atom_ang": 1.1, "binding_energy_eV": {"r²SCAN": 20.66, "HSE06": 20.67, "PBEsol": 20.3}, "shifts": [{"from": "free Hf(NMe2)4's Hf bonded to 4 N", "eV": {"r²SCAN": 0.47, "HSE06": 0.48, "PBEsol": 0.38}, "initial-state_part_in_r²SCAN_eV": 1.29, "final-state_part_in_r²SCAN_eV": -0.82}], "in_r²SCAN": {"bader_charge_without_and_with_the_hole_e": [2.54, 2.61], "species'_gain_of_bader_electrons_with_the_hole": 0.31, "correction_for_the_hole's_images_already_included_eV": 3.48}}, {"line": "O 1s", "atom": "O2", "which_is": "O in C4H13HfN2O, bonded to H and Hf, and to Zr of the surface", "atoms_like_it_with_itself": 1, "bond_lengths_ang": {"H": [0.96], "Hf": [2.08], "surface Zr": [2.25]}, "height_over_the_clean_face's_outermost_heavy_atom_ang": 0.9, "binding_energy_eV": {"r²SCAN": 536.72, "HSE06": 536.74, "PBEsol": 536.71}, "shifts": [{"from": "the substrate's own line", "eV": {"r²SCAN": 1.7, "HSE06": 1.69, "PBEsol": 1.58}, "initial-state_part_in_r²SCAN_eV": 0.47, "final-state_part_in_r²SCAN_eV": 1.23}, {"from": "free H2O's O bonded to 2 H", "eV": {"r²SCAN": -3.18, "HSE06": -3.16, "PBEsol": -3.19}, "initial-state_part_in_r²SCAN_eV": 0.11, "final-state_part_in_r²SCAN_eV": -3.29}], "in_r²SCAN": {"bader_charge_without_and_with_the_hole_e": [-1.31, null], "species'_gain_of_bader_electrons_with_the_hole": 0.19, "correction_for_the_hole's_images_already_included_eV": 3.35}}, {"line": "N 1s", "atom": "N3", "which_is": "N in C4H13HfN2O, bonded to 2 C and Hf", "atoms_like_it_with_itself": 2, "bond_lengths_ang": {"C": [1.44, 1.45], "Hf": [2.06]}, "height_over_the_clean_face's_outermost_heavy_atom_ang": 2.6, "binding_energy_eV": {"r²SCAN": 402.34, "HSE06": 402.39, "PBEsol": 402.5}, "shifts": [{"from": "free Hf(NMe2)4's N bonded to 2 C and Hf", "eV": {"r²SCAN": -0.62, "HSE06": -0.62, "PBEsol": -0.63}, "initial-state_part_in_r²SCAN_eV": 0.24, "final-state_part_in_r²SCAN_eV": -0.86}], "in_r²SCAN": {"bader_charge_without_and_with_the_hole_e": [-1.29, -1.2], "species'_gain_of_bader_electrons_with_the_hole": 0.17, "range_of_the_like_atoms'_initial-state_shifts_from_this_one_eV": [0.0, 0.12], "correction_for_the_hole's_images_already_included_eV": 3.61}}, {"line": "C 1s", "atom": "C4", "which_is": "C in C4H13HfN2O, bonded to 3 H and N", "atoms_like_it_with_itself": 4, "bond_lengths_ang": {"H": [1.1, 1.1, 1.1], "N": [1.45]}, "height_over_the_clean_face's_outermost_heavy_atom_ang": 3.8, "binding_energy_eV": {"r²SCAN": 290.45, "HSE06": 290.48, "PBEsol": 290.42}, "shifts": [{"from": "free Hf(NMe2)4's C bonded to 3 H and N (the mean of 8 such atoms, at 290.92 eV in r²SCAN, which lie from 290.85 to 290.98)", "eV": {"r²SCAN": -0.46, "HSE06": -0.46, "PBEsol": -0.48}, "initial-state_part_in_r²SCAN_eV": 0.39, "final-state_part_in_r²SCAN_eV": -0.85}], "in_r²SCAN": {"bader_charge_without_and_with_the_hole_e": [0.34, -0.75], "species'_gain_of_bader_electrons_with_the_hole": 0.14, "range_of_the_like_atoms'_initial-state_shifts_from_this_one_eV": [-0.25, 0.04], "correction_for_the_hole's_images_already_included_eV": 3.78}}, {"line": "O 1s", "atom": "O5", "which_is": "surface O bonded to H and 2 Zr, and to Hf of the species", "atoms_like_it_with_itself": 1, "bond_lengths_ang": {"H": [0.96], "Zr": [2.2, 2.5], "species Hf": [2.18]}, "height_over_the_clean_face's_outermost_heavy_atom_ang": 0.2, "binding_energy_eV": {"r²SCAN": 536.94, "HSE06": 536.98, "PBEsol": 536.91}, "shifts": [{"from": "the substrate's own line", "eV": {"r²SCAN": 1.92, "HSE06": 1.94, "PBEsol": 1.78}, "initial-state_part_in_r²SCAN_eV": 0.87, "final-state_part_in_r²SCAN_eV": 1.05}], "in_r²SCAN": {"bader_charge_without_and_with_the_hole_e": [-1.35, -0.87], "correction_for_the_hole's_images_already_included_eV": 3.25}}, {"line": "Zr 3d5/2", "atom": "Zr6", "which_is": "surface Zr bonded to 6 O, and to O of the species", "atoms_like_it_with_itself": 1, "bond_lengths_ang": {"O": [2.02, 2.08, 2.16, 2.17, 2.18, 2.33], "species O": [2.25]}, "height_over_the_clean_face's_outermost_heavy_atom_ang": -1.1, "binding_energy_eV": {"r²SCAN": 186.55, "HSE06": 186.63, "PBEsol": 186.18}, "shifts": [{"from": "the substrate's own line", "eV": {"r²SCAN": -0.07, "HSE06": -0.05, "PBEsol": -0.06}, "initial-state_part_in_r²SCAN_eV": -0.21, "final-state_part_in_r²SCAN_eV": 0.14}], "in_r²SCAN": {"bader_charge_without_and_with_the_hole_e": [2.67, 2.72], "correction_for_the_hole's_images_already_included_eV": 3.12}}, {"line": "O 1s", "atom": "O7", "which_is": "surface O bonded to 2 Zr, and to Hf of the species", "atoms_like_it_with_itself": 2, "bond_lengths_ang": {"Zr": [2.04, 2.17], "species Hf": [2.17]}, "height_over_the_clean_face's_outermost_heavy_atom_ang": -0.7, "binding_energy_eV": {"r²SCAN": 534.65, "HSE06": 534.67, "PBEsol": 534.76}, "shifts": [{"from": "the substrate's own line", "eV": {"r²SCAN": -0.37, "HSE06": -0.38, "PBEsol": -0.37}, "initial-state_part_in_r²SCAN_eV": -0.48, "final-state_part_in_r²SCAN_eV": 0.11}], "in_r²SCAN": {"bader_charge_without_and_with_the_hole_e": [-1.32, -0.81], "range_of_the_like_atoms'_initial-state_shifts_from_this_one_eV": [0.0, 0.34], "correction_for_the_hole's_images_already_included_eV": 3.19}}], "agreement_of_the_functionals": {"shifts_whose_sign_they_agree_on": 7, "shifts_whose_sign_they_disagree_on": 0, "other_shifts_within_0.1_eV_of_zero_in_one_or_more": 1, "their_mean_span": "0.06 eV, or 5% of the shifts' mean size"}, "clean_face's_top_atoms'_binding_energies_in_r²SCAN_eV": ["O bonded to H and 2 Zr, 0.0 Å deep: 536.23", "Zr bonded to 6 O, 1.2 Å deep: 186.58", "Zr bonded to 7 O, 1.5 Å deep: 186.75", "O bonded to 2 Zr, 0.3 Å deep: 534.55", "O bonded to 3 Zr, 1.8 Å deep: 534.93", "O bonded to 4 Zr, 2.6 Å deep: 535.42", "O bonded to H and 2 Zr, 0.7 Å deep: 536.41"], "structure": {"about": "In Å, with z along the outward normal. The atoms with lines are numbered, and the rest of the species and the slab's nearest atoms follow.", "cell_ang": [[10.255, 0.0, 0.0], [0.0, 10.464, 0.0], [0.0, 0.0, 26.0]], "atoms": ["Hf1 0.00 0.00 0.00", "O2 -1.82 0.99 -0.23", "N3 0.88 1.13 1.49", "C4 0.07 1.48 2.63", "O5 1.64 -1.08 -0.94", "Zr6 -2.63 0.33 -2.22", "O7 -0.83 -0.82 -1.83", "C -1.23 -2.80 0.74", "N -0.47 -1.64 1.17", "C 0.06 -1.90 2.50", "H -0.64 -3.72 0.82", "H -2.14 -2.95 1.35", "H -1.54 -2.70 -0.30", "H -0.75 -2.05 3.23", "H 0.68 -1.07 2.84", "H 0.67 -2.81 2.51", "C 2.15 1.81 1.53", "H -0.89 0.95 2.61", "H 0.56 1.23 3.58", "H -0.15 2.56 2.66", "H 2.76 1.55 0.65", "H 2.03 2.90 1.55", "H 2.73 1.53 2.42", "H -2.53 1.10 0.40", "H 2.04 -1.88 -0.57", "H -3.18 -1.89 -0.51", "O -4.21 1.35 -1.46", "Zr 0.28 -2.33 -2.63", "O -1.40 1.85 -2.93", "O -3.25 -1.15 -3.67", "O -3.61 -1.27 -1.10", "Zr 2.48 0.33 -2.41", "O 1.05 1.35 -1.40", "H 2.08 -7.06 -0.61", "O -3.71 1.40 -3.97", "H -2.89 -7.17 -0.76", "O 1.20 -3.68 -1.41", "H -0.27 -5.49 -1.18", "O 1.85 -1.17 -3.66", "O -1.39 -3.45 -2.95", "O 4.26 -0.68 -1.87", "H 4.89 -0.03 -1.47", "O -0.48 -1.60 -4.56", "O 1.56 -6.47 -1.15", "O -4.03 -3.85 -1.43", "Zr -2.70 -4.94 -2.36", "Zr -4.79 2.87 -2.60", "O -3.51 -6.53 -1.14"]}, "run_times": ["the ground state of a slab in VASP, in PBEsol and then r²SCAN and then HSE06, with its answer to a field (140 atoms): 2,955 s on 16 vCPUs (AMD EPYC).", "a core hole of a slab in VASP, in PBEsol and then r²SCAN and then HSE06, 7 runs (140 atoms): 1,450 to 2,608 s each on 16 vCPUs (AMD EPYC, Intel Xeon)."]}